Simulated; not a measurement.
{"formula": "Ba2AsS3Cl", "space_group": "Pnma", "property": "Bader charges", "method": {"name": "r²SCAN+rVV10, with Bader's analysis of the density", "program": "our DFT code", "known_error": "In our tests on over 100 crystals, our DFT code's and VASP's mean charges of an element differed by 0.01 e in the median, and by about 0.3 e at most, in perchlorates, where our DFT code's match a calculation with all the electrons."}, "notes": ["A Bader charge is not an oxidation state: in a salt it's usually smaller, and in an alloy it also counts how the atoms share the space.", "Our own script averages the atoms' charges, and gives any maximum of the density on a bond between two like atoms of a non-metal or metalloid to those atoms.", "The remaining notes are on the crystal's structure and ground state.", "The gap in r²SCAN+rVV10 is typically 20 to 30% too narrow, by our tests."], "structure": {"cell": {"a": 11.856, "b": 6.783, "c": 9.661}, "sites": [["Ba", "4c", 0.1228, 0.25, 0.1456], ["Ba", "4c", 0.162, 0.25, 0.6903], ["As", "4c", 0.4076, 0.25, 0.9721], ["S", "4c", 0.3906, 0.25, 0.2028], ["S", "8d", 0.2085, 0.5013, 0.4192], ["Cl", "4c", 0.4505, 0.25, 0.6115]], "relaxed_in": "r²SCAN+rVV10", "starting_structure": "a calculated one from the Open Quantum Materials Database"}, "values": {"mean_charges_e": {"Ba": 1.53, "As": 0.73, "S": -0.99, "Cl": -0.83}, "mean_basin_volumes_Å3": {"Ba": 26.5, "As": 20.4, "S": 29.2, "Cl": 33.4}}, "ground_state": {"method": "r²SCAN+rVV10", "program": "our DFT code", "energy_above_hull_meV_per_atom": 0, "magnetic_order": "none"}, "run_times": {"this_property": ["Our DFT code, r²SCAN+rVV10 single point with Bader charges (28 atoms, 48 k-points): 12 s on 16 vCPUs (AMD EPYC)."]}}